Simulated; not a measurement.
{"formula": "Cs2CuAuF8", "space_group": "Immm", "property": "Mössbauer parameters", "of": {"nucleus": "197Au"}, "method": {"name": "r²SCAN", "program": "dft", "known_error": "Those of linear gold(I) were 11 to 38% too small, and those of square-planar gold(III) up to 1.9 mm/s off, most of all where the measured one is near zero."}, "notes": ["Spin–orbit coupling is left out, which can move the gradients at and beside Au. In our tests it moved some heavy elements' by next to nothing, and Bi's in Bi₂Se₃ by over half.", "The remaining notes are on the crystal's structure and ground state.", "r²SCAN+U puts Cu's and Ag's filled d levels too high, so such a compound's gap is typically 1 to 2 eV too narrow, and can close.", "With spin–orbit coupling a gap in r²SCAN+U is usually too narrow, so it needn't be nearer the real one than the gap without."], "structure": {"cell": {"a": 5.322, "b": 6.442, "c": 12.495}, "sites": [["Cs", "4i", 0, 0, 0.2196], ["Cu", "2b", 0, 0.5, 0.5], ["Au", "2d", 0.5, 0, 0.5], ["F", "4g", 0, 0.2008, 0], ["F", "4j", 0.5, 0, 0.345], ["F", "8l", 0, 0.3093, 0.3993]], "relaxed_in": "r²SCAN+U (U = 3 eV on Cu)", "starting_structure": "a calculated one, made by putting other elements into a structure from the Materials Project or the Crystallography Open Database and relaxing it with the learned potential PET-OMat"}, "values": {"sites": {"Au": {"isomer_shift_mm_per_s": null, "quadrupole_splitting_mm_per_s": -1.45, "Vzz_1e21_V_per_m2": -13.4, "asymmetry": 0.3, "Vzz_axis": "along a"}}}, "ground_state": {"method": "r²SCAN+U", "program": "dft", "energy_above_hull_meV_per_atom": 35, "magnetic_order": "none"}, "notes_on_the_results": {"notes": ["The parameters are for atoms at rest. Velocities are for the γ ray of 77.3 keV. They are calculated without the U, on the structure that r²SCAN+U gave. The splitting has the sign of eQVzz, for the ground level's tabulated quadrupole moment Q of +547 mb (Stone, IAEA, INDC(NDS)-0833, 2021).", "At Au the isomer shift comes out as −0.22 mm/s.", "By Löwdin's projections in the DFT code, Au's d orbitals hold 8.83 electrons, and dxy + dx²−y² − (dxz + dyz)/2 − dz² is −0.88, with z along the axis of Vzz. These counts move charge from anions to cations, so they compare only between sites with like neighbours, and to about 0.03 electron. A positive imbalance makes Vzz more positive, but uneven p orbitals, which aren't counted, often outweigh it.", "The isomer shift is against a source in Pt, from the density at the nucleus by a straight line that is fitted to the measured shifts of 12 sites. It misses those by nearly a fifth of their range, so the shift isn't given as a value."]}, "run_times": {"this_property": ["r²SCAN single point with electric field gradients (12 atoms, 200 k-points): 21 s on 4 vCPUs (Intel Xeon).", "r²SCAN single point, 2 runs (12 atoms): 15 s (48 k-points) and 49 s (200 k-points) on 4 vCPUs (Intel Xeon).", "r²SCAN single point (12 atoms, 200 k-points): 37 s on 4 vCPUs (Intel Xeon).", "Together these used 8.1 vCPU-minutes."]}}